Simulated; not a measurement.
{"formula": "AgAlO2", "space_group": "Pna2_1", "property": "point defect", "of": {"defect": "Si on Al's site"}, "method": {"name": "r²SCAN supercell at one k-point, searched from several starting structures in PBEsol, relaxed in VASP, given its energies by single points in our DFT code, corrected for its size, and set against HSE06's band edges", "program": "VASP 6.6.1 for the supercells' structures, with our DFT code for their energies, our DFT code for the band edges and the permittivity, and pydefect 0.10.1 for the correction", "known_error": "Twenty donors' levels were 0.15 eV from measured ones on average, but the seven deeper than 0.1 eV were 0.4 off and the worst 1.4; formation energies were 0.5 eV off for Schottky and Frenkel pairs, nearly all in halides, and a like calculation of neutral oxygen vacancies was 0.8 eV off. All those tests but the oxygen vacancies' had VASP's energies for the supercells, and not our DFT code's. The cells weren't relaxed again in our DFT code, which would usually change the energies only slightly."}, "notes": ["Charges from +1 to −1 were calculated, in a supercell of 64 atoms whose images lie 10.3 Å apart. There, at one mean-value k-point, away from Γ, VASP relaxed eight defect structures with PBEsol, and then, with r²SCAN, the best at each charge that the defect held. A relaxation stops, often at its first step in the second functional, once it is predicted to gain under 4 meV more in the first or 8 meV in the second, and that gain is counted. One that runs out of steps may have up to 50 meV left. The size correction (after Kumagai and Oba) uses a static permittivity of 7.6 to 9.8 by axis.", "Only the nearest neighbours are listed, so longer bonds may be left out.", "The remaining notes are on the crystal's structure and ground state.", "A real form can lie above another if it is made at high pressure or temperature. DFT can also misrank two forms, as r²SCAN puts rutile above anatase, and hcp Co above bcc.", "r²SCAN puts Cu's and Ag's filled d levels too high, so such a compound's gap is typically 0.8 to 1.5 eV too narrow, and can close."], "caution": "Some of these results are doubtful; see the notes after them.", "structure": {"cell": {"a": 5.395, "b": 6.97, "c": 5.417}, "sites": [["Ag", "4a", 0.053, 0.135, 0], ["Al", "4a", 0.0643, 0.6245, -0.0002], ["O", "4a", 0.0313, 0.5682, 0.3145], ["O", "4a", 0.1217, 0.1735, 0.4355]], "relaxed_in": "r²SCAN", "starting_structure": "a measured one from the Crystallography Open Database"}, "values": {"host_band_gap_eV": 2.39, "stable_charges": [1, 0], "further_charges_may_be_stable": true, "transition_levels": [{"charges": "+1/0", "above_valence_band_eV": 2.32, "below_conduction_band_eV": 0.07, "kind": "shallow donor"}], "formation_energy_with_fermi_level_at_valence_band_top_eV": {"+1": -1.33, "0": 0.99}, "formation_energy_with_fermi_level_in_mid_gap_eV": -0.14, "growth_for_these_energies": {"chemical_potentials_from_elements_at_0_K_eV": {"Si": -8.53, "Al": -7.81}, "in_equilibrium_with": ["the phases into which the crystal would decompose, in its place", "solid Al₂O₃ from the Materials Project", "solid Ag₃O from the Materials Project", "solid Ag₄SiO₄ from the Materials Project"]}}, "ground_state": {"method": "r²SCAN", "program": "our DFT code", "energy_above_hull_meV_per_atom": 83, "magnetic_order": "none"}, "notes_on_the_results": {"notes": ["Aligned by the mean electrostatic potential, HSE06's valence-band top lies 0.87 eV below r²SCAN's, and its conduction-band bottom 0.27 eV above r²SCAN's, whose gap is 1.25 eV with the supercell's settings. Unless it is said below, a deep level stays put while those edges move, so its depth changes by that edge's shift.", "The formation energies and levels are from single points in our DFT code with r²SCAN, at the same k-point, on the structures that VASP relaxed: the perfect cell's and the defect's at a charge of +1. The elements' energies are our DFT code's too, as the chemical potentials are. The structures, the spins, the orbitals that decide which states count and the band masses are VASP's. So are r²SCAN's own gap and band edges above.", "The level (+1/0) is shallow: no deeper state of its electron was found by a search that began in PBEsol, and a hydrogen-like model with a calculated band mass of 0.39 free-electron masses binds it by roughly 0.069 eV.", "At a charge of +1, it has 4 O at 1.64 Å, where Al had 4 O at 1.76 Å.", "By these energies the crystal can't form from O₂ at 1000 K and 1 bar (−1.10 eV for O), so, of the growths that its competing phases allow, the one that needs the least of that gas is taken, whether or not it is the best. These energies put the crystal 24 meV per atom above its competing phases of other formulas, which is within the functional's error, so it is taken as level with them, which narrows the chemical potentials' range or fixes them.", "At a charge of −1 the extra electrons spread widely from each of the search's usual starting structures that settled in PBEsol, whose conduction band lies too low. So four distorted starting structures were relaxed again at a k-point where that band lies 1.06 eV higher. None gave a settled structure with those electrons localised in the gap. A DX centre isn't ruled out.", "With the Fermi level less than 1.33 eV above the valence-band top its energy is below zero, so it would form until it had pushed the Fermi level back.", "The remaining notes are on the crystal's structure and ground state.", "The crystal lies 83 meV per atom above another structure of this formula, a measured one (COD 1509232) in space group P6_3/mmc."]}, "run_times": {"this_property": ["Our DFT code, r²SCAN single point, 3 runs: from 9 s (16 atoms, 54 k-points) to 41 s (64 atoms, 1 k-point) on 4 vCPUs, summing to 73 s.", "Our DFT code, HSE06 single point (16 atoms, 90 k-points): 58 s on 16 vCPUs (AMD EPYC).", "Our DFT code, r²SCAN single point with band energies (16 atoms, 108 k-points, bands at 4 k-points): 19 s on 4 vCPUs (AMD EPYC).", "Our DFT code, r²SCAN DFPT Γ-point phonons, permittivity and Born charges with their ground state (16 atoms, 96 k-points, further k-points of its own for the field's response): 84 s on 16 vCPUs (AMD EPYC).", "pydefect, finite-size charge corrections, 7 runs: 2 to 3 s each on 4 vCPUs (AMD EPYC), summing to 17 s.", "Its runs, timed or not, include those on the perfect crystal, and any on an element, but not those behind its hull of competing phases."]}}